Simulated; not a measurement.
{"formula": "KYI4", "space_group": "C2/m", "property": "electric field gradients and quadrupole couplings", "method": {"name": "r²SCAN+rVV10", "program": "dft", "known_error": "In our tests on 74 crystals, 83 quadrupole couplings of various elements lay typically 10% from the measured ones, and within 25% four times in five, though small ones can be far off."}, "notes": ["The gradients are for atoms at rest. Vzz is the tensor's principal value of largest size. A coupling is the size of eQVzz/h, for the isotope's tabulated quadrupole moment Q (Stone, IAEA, INDC(NDS)-0833, 2021). A site's number counts its element's sites in the structure's order.", "Spin–orbit coupling is left out, which can move the gradients at and beside I. In our tests it moved some heavy elements' by next to nothing, and Bi's in Bi₂Se₃ by over half.", "The remaining notes are on the crystal's structure and ground state.", "The gap of a halide in r²SCAN+rVV10 is typically 25 to 35% too narrow, by our tests.", "With spin–orbit coupling a gap in r²SCAN+rVV10 is usually too narrow, so it needn't be nearer the real one than the gap without."], "structure": {"cell": {"a": 13.984, "b": 4.48, "c": 8.582, "beta": 103.4}, "sites": [["K", "2a", 0, 0, 0], ["Y", "2d", 0, 0.5, 0.5], ["I", "4i", 0.1257, 0, 0.4033], ["I", "4i", 0.3674, 0, 0.1731]], "relaxed_in": "r²SCAN+rVV10", "starting_structure": "a calculated one from the Alexandria database"}, "values": {"sites": {"K": {"Vzz_1e21_V_per_m2": -1.25, "asymmetry": 0.49, "isotope": "39K", "quadrupole_coupling_size_MHz": 1.82, "highest_NQR_line_MHz": 0.948}, "Y": {"Vzz_1e21_V_per_m2": -5.74, "asymmetry": 0.31}, "I1": {"Vzz_1e21_V_per_m2": -18.4, "asymmetry": 0.44, "Vzz_axis": "at 88° to its shortest bond (to Y)", "isotope": "127I", "quadrupole_coupling_size_MHz": 306, "highest_NQR_line_MHz": 88.7}, "I2": {"Vzz_1e21_V_per_m2": 13.1, "asymmetry": 0.63, "Vzz_axis": "towards a neighbouring Y", "isotope": "127I", "quadrupole_coupling_size_MHz": 217, "highest_NQR_line_MHz": 61.1}}}, "ground_state": {"method": "r²SCAN+rVV10", "program": "dft", "energy_above_hull_meV_per_atom": 40, "magnetic_order": "none"}, "notes_on_the_results": {"notes": ["By Löwdin's projections, I1's p orbital along the axis of Vzz holds 1.87 electrons, and the two across it 1.75 each on average; I2's p orbital along the axis of Vzz holds 1.76 electrons, and the two across it 1.87 each on average. These counts move charge from anions to cations, so they compare only between sites with like neighbours, and to about 0.03 electron. In our tests an imbalance of under 0.2 electron followed the gradient poorly."]}, "run_times": {"this_property": ["r²SCAN+rVV10 single point with electric field gradients (6 atoms, 144 k-points): 25 s on 4 vCPUs (Intel Xeon).", "r²SCAN+rVV10 single point (6 atoms, 144 k-points): 41 s on 4 vCPUs (Intel Xeon).", "Together these used 4.4 vCPU-minutes."]}}